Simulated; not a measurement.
{"fragment": "cyclo[CH(SiH3)CHCHCHCH]", "formula": "SiC5H8", "face": "ZrSi₂(021)", "about": "Part of a network of reactions for the thermal atomic layer deposition of ZrSi2 on itself. The slab was cut from the crystal at rev-vdW-DF2's lattice (a = 3.698, b = 14.789, c = 3.674 Å), and is 8.9 Å thick, with its lowest 56% of atoms held and Si outermost. In rev-vdW-DF2 it had the lowest surface energy, by only 2.8%, of 36 endings of 9 low-index faces that aren't polar, each in its smallest cell, at chemical potentials midway between those of the film's equilibria with its two neighbouring solids. In rev-vdW-DF2's tests of this slab with Cl, CO and an adatom, a finer k-mesh than the energies' moved an energy of adsorption by up to 0.02 eV (1.3%), a wider cell (where the site was the same) by 0.03 eV (2.3%), and more held layers by 0.10 eV (7.1%), where the percentages are of those energies' mean size. By rev-vdW-DF2's static energies this ending would take up more Si even at the film's Si-poor limit, so a lone fragment here binds to a face that would probably be partly covered.", "method": "Plane-wave PAW DFT. rev-vdW-DF2 made the structures and vibrations, from starts that learned potentials proposed, and r²SCAN+rVV10, optB88-vdW and RPBE are single points on those structures. optB88-vdW is close kin to rev-vdW-DF2, so their agreement shows little, and RPBE has no dispersion, so it binds large fragments too weakly. A star marks what is adsorbed. Each fragment is alone in its cell on a clean face, where a film that grows is crowded and rough. Energies are electronic, with no zero-point energy unless they say so. The slab is Zr18Si36, with its lowest 30 atoms held, in a cell of 0.92 nm² by 27.5 Å, with a dipole correction. Its k-mesh is 2×2 shifted for structures and 3×3 for energies, which are extrapolated from a Gaussian smearing of 0.2 eV. Each energy had a search for lower electronic states. rev-vdW-DF2's also tested for a magnet, and the other methods have spin only where it found one. Free molecules and solids were relaxed in rev-vdW-DF2 too, in cells and meshes of their own, and each method has one cutoff for them and the slab. Atoms count as bonded within 1.22 times the sum of their covalent radii plus 0.1 Å, and hollows of different stacking aren't told apart. Wavenumbers are with the slab held still, so by the reduced mass the stretch of a bond to one of its atoms is too low, by up to about half where that atom is much the lighter.", "search": "The learned potential PET-MAD relaxed 112 starts, which were made by bringing the free molecule down onto the face, so a form that lies behind a barrier isn't among them. It then tried 96 changes to the lowest. Another learned potential relaxed 144 more starts. DFT relaxed 3 of the proposed structures.", "known_errors": ["Against 9 binding energies of H, O and small molecules on Ru, Rh and Ir, derived from measurements, the mean absolute error was 0.33 eV (29% of the mean size) in rev-vdW-DF2, 0.49 (43%) in r²SCAN+rVV10, 0.33 (29%) in optB88-vdW and 0.29 (25%) in RPBE. In rev-vdW-DF2, all of them were too strong. RPBE's error is mostly that of NH₃ and two alkanes, which it binds too weakly or not at all. In rev-vdW-DF2, 7 differences between them of over 0.2 eV (0.61 on average) were 25% off, and 100% had the right sign. So rev-vdW-DF2 missed our pass mark (0.2 eV and 25%, with differences under 50% off and 85% right in sign). Trends between faces are barely tested. No measured case had a halogen, a precursor or a large ligand, or was on Mo or a compound.", "A random 75 early fragments were searched again, about three times as hard and from another seed. In rev-vdW-DF2 that found a state over 0.1 eV lower (3% of a mean formation energy) in 6 of them, by at most 0.8 eV. The larger ones among them had had about 50 to 65 starts on PET-MAD, where later ones have 112."], "formation_energy_eV": {"reaction": "SiH4(g) + 5 CH4(g) → cyclo[CH(SiH3)CHCHCHCH]* + 8 H2(g)", "r²SCAN+rVV10": 5.22, "optB88-vdW": 4.63, "RPBE": 6.66, "signs": "agree"}, "in_rev-vdW-DF2": {"bonded": "C to 1 Si (×2)", "bonds_to_the_slab_Å": {"C7–Si(s)": [1.99], "C13–Si(s)": [1.99]}, "own_bonds_Å": {"Si1–H2": 1.49, "Si1–H3": 1.49, "Si1–H4": 1.49, "Si1–C5": 1.9, "C5–C7": 1.56, "C7–C9": 1.49, "C9–C11": 1.36, "C5–C13": 1.56, "C11–C13": 1.49}, "bader_charge_e": -1.14, "bader_charges_e": {"Si1": 2.64, "C5": -0.63, "C7": -0.52, "C9": -0.09, "C11": -0.09, "C13": -0.52}, "work_function_eV": {"clean": 4.95, "with_it": 4.26}, "largest_move_of_a_slab_atom_Å": 0.18, "wavenumbers_cm-1": "51 80 116 122 136 178 205 208 359 513 519 575 654 725 747 766 782 868 883 890 897 918 918 975 994 1033 1060 1064 1105 1151 1187 1231 1297 1513 2150 2159 2166 2745 2936 2938 3013 3031", "poses_and_their_eV_above_it_on_the_structures_mesh": [["C to 1 Si (×2)", 0.0], ["C to 1 Si (×2)", 0.04], ["C to 1 Si; C to 1 Si and 1 Zr; H to 1 Zr", 0.47]]}, "run_times": ["a search for a fragment's poses with the learned potential PET-MAD (68 atoms): 720 s on 16 vCPUs (AMD EPYC).", "relaxations with a learned potential, and not DFT (68 atoms): 28 s on one shared H100.", "rev-vdW-DF2 relaxation of a slab, 4 runs (54 to 68 atoms): 18 to 284 s each on 16 vCPUs (AMD EPYC, Intel Xeon).", "rev-vdW-DF2 single point on a slab, with a search for lower electronic states, 3 runs (54 to 68 atoms): 10 to 330 s each on 16 vCPUs (AMD EPYC, Intel Xeon).", "r²SCAN+rVV10 single point on a slab, with a search for lower electronic states, 2 runs (54 to 68 atoms): 87 to 227 s each on 16 vCPUs (AMD EPYC, Intel Xeon).", "optB88-vdW single point on a slab, with a search for lower electronic states, 2 runs (54 to 68 atoms): 37 to 75 s each on 16 vCPUs (AMD EPYC, Intel Xeon).", "RPBE single point on a slab, with a search for lower electronic states, 2 runs (54 to 68 atoms): 42 to 73 s each on 16 vCPUs (Intel Xeon).", "rev-vdW-DF2 force constants of an adsorbate by finite differences in the DFT code, 3 runs (68 atoms): 240 to 716 s each on 16 vCPUs (AMD EPYC, Intel Xeon)."]}